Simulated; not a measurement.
{"formula": "K3LaPu2S6", "space_group": "C2/m", "property": "effective masses", "method": {"name": "r²SCAN+rVV10 without spin–orbit coupling or phonons, as the bare bands' conductivity masses, averaged over each edge's carriers at 300 K", "program": "The DFT code and BoltzTraP2 26.3.1"}, "notes": ["A carrier's mass is the harmonic mean over directions.", "The distance to the next band is the least at one k-point, among the states within 0.1 eV of the edge.", "A density-of-states mass is that of one band with both spins which would hold as many carriers.", "The moments are held in their order, which a real crystal may have lost at 300 K. Another order, even of nearly the same energy, can halve or double a heavy mass.", "Values are capped at 50 mₑ. A heavier mass is only rough, and the interpolation's noise can make it far too light.", "In reality an actinide's 5f bands are much changed by spin–orbit coupling and by correlation, which are left out, so the figures for any edge that is made of them are only a rough guide.", "Coordinates of k are in the reciprocal axes of the conventional cell.", "The remaining notes are on the crystal's structure and ground state.", "A partly filled 5f shell has several states in r²SCAN, and a calculation can end in one that is up to 0.1 eV per atom above the lowest, with another gap and another ranking of the magnetic orders.", "r²SCAN puts the filled 5f levels of plutonium too high and the empty ones too low, so the real gap may be much wider than r²SCAN's.", "r²SCAN+rVV10 can choose the wrong magnetic order, or give one to a crystal that really has none."], "caution": "Some of these results are doubtful; see the notes after them.", "structure": {"cell": {"a": 7.272, "b": 12.514, "c": 7.629, "beta": 108.52}, "sites": [["K", "2a", 0, 0, 0], ["K", "4g", 0, 0.3345, 0], ["La", "2d", 0, 0.5, 0.5], ["Pu", "4h", 0, 0.1668, 0.5], ["S", "4i", 0.2289, 0, 0.7079], ["S", "8j", 0.2396, 0.3295, 0.7084]], "relaxed_in": "r²SCAN+rVV10", "starting_structure": "a calculated one from the Alexandria database"}, "values": {"electron_mass_mₑ": 11, "electron_masses_by_direction_mₑ": {"along a": 7.2, "along b": 8.2, "normal to the ab plane": "over 50"}, "electron_density_of_states_mass_mₑ": 7.8, "effective_density_of_conduction_states_at_300_K_per_cm3": 5.5e+20, "conduction_bottom_at": "Γ", "distance_to_the_next_conduction_band_of_its_spin_eV": 0.02, "distance_to_the_conduction_bottom_of_the_other_spin_eV": 0.81, "hole_mass_mₑ": 8.6, "hole_masses_by_direction_mₑ": {"at 2° from a": 4.2, "along b": 12, "at 2° from the normal to the ab plane": 46}, "hole_density_of_states_mass_mₑ": 3.8, "effective_density_of_valence_states_at_300_K_per_cm3": 1.9e+20, "valence_top_at": "Γ", "distance_to_the_next_valence_band_of_its_spin_eV": 0.0, "distance_to_the_valence_top_of_the_other_spin_eV": 1.71}, "ground_state": {"method": "r²SCAN+rVV10", "program": "dft", "energy_above_hull_meV_per_atom": 1, "magnetic_order": "ferromagnetic", "kind_of_order_is_decided_in_this_method": false}, "notes_on_the_results": {"notes": ["Electrons, whose edge lies at Γ: 7.25 mₑ along a, 8.24 along b and 210 normal to the ab plane, with a harmonic mean of 11.4. Their density-of-states mass, that of one band with both spins which would hold as many carriers as all their valleys do, is 7.84 mₑ. At the edge's own wavevector, the next band of its spin lies 0.05 eV higher. Among the states within 0.1 eV of the edge, that vertical distance falls to about 0.02 eV. The other spin's edge lies about 0.81 eV higher.", "HSE06 puts the conduction bottom at zone-boundary point k = (0, 1, 0), so the electrons' masses may differ from these.", "The gap of these bands, 0.73 eV, is well under HSE06's, 2.14, so their edges may be other states than the real ones, or have other shapes.", "The remaining notes are on the crystal's structure and ground state.", "The ground state's moments on plutonium are the spins alone, without the orbital moments that spin–orbit coupling brings. The real moments on plutonium, and their order, may be quite different, or they may vanish.", "The magnetic order is undecided, since the lowest states are too close to rank with confidence.", "The gap depends on the order: in r²SCAN+rVV10 and on the same k-points, another state, with opposed spins and no net moment, has a gap that is 0.20 eV wider."], "on_the_method": {"known_error": "We have no test on magnets or on bands as narrow as its electrons' and holes', whose masses depend strongly on the functional, and whose real carriers often hop as small polarons."}}, "run_times": {"this_property": ["r²SCAN+rVV10 single point with band energies, 5 runs (12 atoms, 150 k-points, spin-polarised): from 2.0 min (bands at 55 k-points) to 3.0 min (bands at 320 k-points) on 16 vCPUs (Intel Xeon), summing to 12 min.", "BoltzTraP2, band interpolation and Boltzmann transport (12 atoms, 11 bands, 484 irreducible k-points): 8 s on 4 vCPUs (AMD EPYC).", "Together these used 3.3 vCPU-hours."]}}